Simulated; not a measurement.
{"formula": "ZnPt3O6", "space_group": "Cmmm", "property": "point defect", "of": {"defect": "C on O's site", "site": ["O", "8p", 0.211, 0.3722, 0]}, "method": {"name": "HSE06 supercell at one k-point, with the atoms held where r²SCAN left them after a search in PBEsol, and corrected for its size", "program": "VASP 6.6.1, with our DFT code for the band gap and the permittivities, our DFT code for the step to the valence-band top, and pydefect 0.10.1 for the correction", "known_error": "Only two deep acceptors' levels were checked, which were 0.06 and 0.13 eV deeper than measured. Any check of this hybrid's levels against measurement, here or in the notes, used r²SCAN's step from the supercell's highest filled level to the valence-band top. None was repeated with the hybrid's own step, which is used here. That step is calculated in our DFT code, and is taken to be the same in VASP."}, "notes": ["Only the nearest neighbours are listed, so longer bonds may be left out.", "The remaining notes are on the crystal's structure and ground state.", "The gap of an oxide of Zn, Cd, In or tetravalent Sn in r²SCAN is often half the real one."], "caution": "Some of these results are doubtful; see the notes after them.", "structure": {"cell": {"a": 7.112, "b": 9.937, "c": 3.173}, "sites": [["Zn", "2a", 0, 0, 0], ["Pt", "2b", 0.5, 0, 0], ["Pt", "4f", 0.25, 0.25, 0.5], ["O", "4j", 0, 0.1493, 0.5], ["O", "8p", 0.211, 0.3722, 0]], "relaxed_in": "r²SCAN", "starting_structure": "a calculated one from the Materials Project"}, "values": {"host_band_gap_eV": 1.23, "stable_charges": [0], "further_charges_may_be_stable": true, "transition_levels": []}, "ground_state": {"method": "r²SCAN", "program": "our DFT code", "energy_above_hull_meV_per_atom": 0, "magnetic_order": "none"}, "notes_on_the_results": {"notes": ["Charges from 0 to −2 were calculated, in a supercell of 80 atoms whose images lie 9.5 Å apart. There, at one mean-value k-point, away from Γ, VASP relaxed ten defect structures with PBEsol, and then, with r²SCAN, the best at each charge that the defect held. A relaxation stops, often at its first step in the second functional, once it is predicted to gain under 4 meV more in the first or 8 meV in the second, and that gain is counted. One that runs out of steps may have up to 50 meV left. The size correction (after Kumagai and Oba) uses a static permittivity of 13.4 to 19.5 by axis. Of two sites it is on the one that is lowest at a charge of −2, by 1.34 eV in PBEsol. Its other charges were started only there, and on another site its levels may differ.", "VASP then ran HSE06 on three of the defect's structures and on the perfect cell, with the atoms held. Those are the states that were stable in r²SCAN or might become so, and the hybrid hasn't tested any other charge. The valence-band top is the perfect cell's highest level, moved by HSE06's own step from its k-point to the true top, and the gap of 1.2 eV is HSE06's by our DFT code. These values leave out spin–orbit coupling, which narrows the ground state's gap by 0.07 eV. The step from the perfect cell's highest filled level to the valence-band top is 0.78 eV, by two HSE06 runs in our DFT code on r²SCAN's structures: the perfect supercell at its one k-point, and the crystal's own cell on a k-mesh. Having only one k-point shifts that level, usually downwards through the exact exchange, and counting the step from it cancels that error.", "A charge of −1 or −2 isn't counted, since its last carriers may belong to the host, and stay near the defect only in so small a cell. But it may be a real state of the defect.", "As the Fermi level rises through the gap, the defect's charge seems to go from 0 to −1, then −2. (0/−1) isn't settled, and came out 0.99 eV above the valence-band top and 0.23 eV below the conduction-band bottom. (−1/−2) isn't settled, and came out 1.18 eV above the valence-band top and 0.04 eV below the conduction-band bottom. No positive state was found to be stable in the gap.", "Counting from the valence-band top, the study from r²SCAN's energies, in the same gap, has (0/−2) at 1.09 eV. Not all of that study's levels are settled.", "At a charge of −2, it has 3 Pt at 1.91 to 2.00 Å and 1 Zn at 2.19 Å, where O had 3 Pt at 1.97 to 2.02 Å. At a charge of −1, with one unpaired electron and 41% of the atoms' spin on one C, it has 3 Pt at 1.86 to 1.95 Å, where O had 3 Pt at 1.97 to 2.02 Å. At a charge of 0, it has 3 Pt at 1.84 to 1.92 Å, where O had 3 Pt at 1.97 to 2.02 Å, and lies 0.4 Å off the site.", "This method has missed carriers that trap themselves on low-spin Co in its oxides, so it may miss one on Pt here, and a level near a band edge may in truth be deeper. No run was made at a positive charge, since the search stops where PBEsol shows no level of the defect's own for more holes, so such a state isn't ruled out. That near the conduction-band bottom, and at so high a charge, (−1/−2) may not lie in the gap at all, given the error of the correction for the cell's size."]}, "run_times": {"this_property": ["Our DFT code, r²SCAN single point (10 atoms, 105 k-points): 8 s on 4 vCPUs (AMD EPYC).", "Our DFT code, HSE06 single point with band energies (10 atoms, 150 k-points, bands at 4 k-points): 80 s on 16 vCPUs (AMD EPYC).", "Our DFT code, r²SCAN single point with band energies (10 atoms, 150 k-points, bands at 4 k-points): 10 s on 4 vCPUs (AMD EPYC).", "Our DFT code, r²SCAN DFPT Γ-point phonons, permittivity and Born charges with their ground state (10 atoms, 336 k-points, 1,344-point k-mesh for the density and further k-points of its own for the field's response): 2.2 min on 16 vCPUs (AMD EPYC).", "pydefect, finite-size charge corrections, 11 runs: 2 to 4 s each on 4 vCPUs, summing to 25 s.", "Our DFT code, HSE06 single point of the perfect supercell for the step to the valence-band top (80 atoms, 1 k-point): 67 s on 16 vCPUs (Intel Xeon).", "Our DFT code, HSE06 single point with band edges for the step to the valence-band top (10 atoms, 200 k-points): 11 s on 16 vCPUs (Intel Xeon).", "Its runs, timed or not, include those on the perfect crystal, and the semilocal search for the defect's structures."]}}